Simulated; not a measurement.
{"formula": "CoNi5", "space_group": "P4/mmm", "property": "magnetocrystalline anisotropy and orbital moments", "method": {"name": "r²SCAN with spin–orbit coupling, in the projected form, by second variation, summed by tetrahedra", "program": "dft", "known_error": "On 20 ferromagnetic metals in our tests, given their measured structures and orders, it had the measured easy direction for 16 and the anisotropy constant within a factor of two for 10, but another order can reverse its sign. r²SCAN has no unique form for spins that can tilt. On 60 random magnets with small cells, in the DFT code but with smearing, older PAW data and coarser k-meshes, the spin–orbit part in its multicollinear form, which we trust less, differed from the projected form's by a median of 21%, and had the other sign for 6. In the projected form, second variation came within 10% of self-consistent runs for 56 of the 58 of those that had both."}, "notes": ["The anisotropy field is 2K/M, the magnetic hardness is √(K/μ₀M²), and the bound on the energy product is for a coercivity as large as that field.", "The anisotropy is for 0 K, and includes the dipolar energy. We haven't tested the orbital moments against measurements.", "An element's sites are numbered as they come in the structure.", "The remaining notes are on the crystal's structure and ground state.", "r²SCAN puts the magnetic metals Cr, Fe and Co too low in energy beside many of their compounds, so one that has been made can seem unstable, most of all where that element is among its competing phases.", "r²SCAN can give a metal moments that are too large, or that the real one lacks, and can choose the wrong order."], "structure": {"cell": {"a": 2.45, "c": 10.532}, "sites": [["Co", "1a", 0, 0, 0], ["Ni", "1d", 0.5, 0.5, 0.5], ["Ni", "2g", 0, 0, 0.3349], ["Ni", "2h", 0.5, 0.5, 0.1672]], "relaxed_in": "r²SCAN", "starting_structure": "a calculated one from the Alexandria database"}, "values": {"anisotropy_constant_MJ_per_m3": 0.56, "anisotropy_energy_meV_per_magnetic_atom": 0.037, "easy_axis": "c", "direction_is_clear_of_the_k_point_error": true, "anisotropy_field_T": 1.4, "magnetic_hardness_parameter": 0.8, "bound_on_the_energy_product_kJ_per_m3": 218, "spin_magnetisation_T": 1.05, "orbital_moments_μB": {"spins along c": {"Co": 0.089, "Ni1": 0.05, "Ni2": 0.051, "Ni3": 0.052}, "spins along a": {"Co": 0.076, "Ni1": 0.052, "Ni2": 0.051, "Ni3": 0.046}}}, "ground_state": {"method": "r²SCAN", "program": "dft", "energy_above_hull_meV_per_atom": 7, "magnetic_order": "ferromagnetic"}, "notes_on_the_results": {"notes": ["Spin–orbit coupling is added to the collinear state by second variation. In r²SCAN the spin moments within atomic spheres are Co 2.02, Ni1 0.86, Ni2 0.82, Ni3 0.81 μB. The magnetic atoms are taken to be those of Co, Ni1, Ni2 and Ni3.", "The easy axis is c. Spins at right angles to it, along a, cost 0.0370 meV per magnetic atom more, so K = 0.56 MJ/m³, to within about 0.05 from the k-points and how they are summed.", "In meV per magnetic atom, the energy along a less that along c is made of +0.0389 from spin–orbit coupling in second variation with smearing, +0.0023 from removing the smearing and −0.0042 from the dipolar fields between the atoms (without a sample's shape). Half the change in each element's spin–orbit energy is Co +0.0365, Ni +0.0021. That splits what two elements cause together equally between them, and would add up to the first part if second order were exact.", "Orbital moments are means over a site's atoms, projected on orthogonalised (Löwdin) atomic orbitals, in second variation, and positive where parallel to the atom's spin.", "The dipolar part is summed over the spin density of the run without spin–orbit coupling. It leaves out each atom's field on itself, taking an atom to be all the points that lie nearest to it.", "In its projected form, r²SCAN sees the spin density only along the direction that is being tested, so a tilt of the spins away from that direction has no exchange field.", "The finest k-mesh has 5,184 points. The directions' energies are summed on it by tetrahedra, which have no smearing but converge more slowly with the k-mesh. The density, the spin and orbital moments and the elements' shares have a Gaussian smearing of 0.1 eV. The PAW data and the cutoff, of 561 eV, are the defaults of the DFT code."]}, "run_times": {"this_property": ["r²SCAN single point (6 atoms, 648 k-points, spin-polarised): 17 s on 4 vCPUs (Intel Xeon).", "NumPy and SciPy, dipolar sum over the spin density: 2 s on 4 vCPUs (Intel Xeon).", "r²SCAN single point with force-theorem magnetic anisotropy, continued from the converged state (6 atoms, 648 k-points, 5,184-point k-mesh for the non-self-consistent bands, spin-polarised): 1.8 min on 4 vCPUs (Intel Xeon).", "Together these used 8.6 vCPU-minutes."]}}